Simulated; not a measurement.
{"formula": "Ti2N", "space_group": "P4_2/mnm", "property": "dilute substitutional solute", "of": {"solute": "O", "on_the_site_of": "N"}, "method": {"name": "r²SCAN supercell, relaxed in a fixed cell and corrected for its strain", "program": "dft", "known_error": "In pure non-magnetic metals, plain r²SCAN missed 22 measured heats of solution by 0.13 eV on average and up to 0.5, 32 changes of volume by 0.6 Å³ and up to 3.8, with transition metals' the worst, and 18 bindings with a vacancy by 0.07 eV and up to 0.2, and all three heats at saturation were 0.3 to 0.7 eV too high; no compound was checked."}, "notes": ["One atom of O took the place of one of N in a supercell of 72 atoms that repeats every 9.9 Å, and the atoms were relaxed in the fixed cell.", "No site between the atoms was calculated. Each relaxation kept its starting symmetry, so a lower form with less would have been missed. Zero-point motion and the entropy of vibrations are left out."], "structure": {"cell": {"a": 4.935, "c": 3.022}, "sites": [["Ti", "4f", 0.2968, 0.2968, 0], ["N", "2a", 0, 0, 0]], "relaxed_in": "r²SCAN", "starting_structure": "a measured one from the Crystallography Open Database"}, "values": {"replaces": "N", "heat_of_solution_from_its_element_eV": -5.86, "chemical_potential_of_the_replaced_atom_for_that_heat_from_its_element_eV": -4.37, "heat_of_solution_at_saturation_eV": 0.08, "change_of_volume_Å3_per_solute_atom": -0.3}, "ground_state": {"method": "r²SCAN", "program": "dft", "energy_above_hull_meV_per_atom": 0, "magnetic_order": "none"}, "notes_on_the_results": {"notes": ["Its heat of solution on N is −5.86 eV, counted from O₂ molecules, so dissolving it gives off heat. That is for the growth of the host that favours the solute most, with a chemical potential, counted from the element at 0 K, of −4.37 eV for N, in equilibrium with elemental Ti. At saturation the heat on N is 0.08 eV, with chemical potentials, counted from the elements at 0 K, of −5.62 eV for O and −4.05 eV for N, in equilibrium with solid Ti₂O from the Materials Project. The higher that is, the less dissolves there. The other elements' sites weren't calculated, and may be cheaper.", "Relaxing moves the nearest atoms: 6 Ti by 0.01 Å outwards on average. By the cell's stress and the host's bulk modulus, each atom of O would shrink the crystal by 0.3 Å³, or 3% of a mean atom's volume. No moment was put on the solute."]}, "run_times": {"this_property": ["Choice of a supercell: 2 s on 16 vCPUs (AMD EPYC).", "r²SCAN single point, 3 runs (6 atoms, 2,400 k-points): 6 to 20 s each on 4 vCPUs (AMD EPYC), summing to 46 s.", "r²SCAN single point, 2 runs (72 atoms): 47 s (16 k-points, spin-polarised) and 97 s (200 k-points) on 16 vCPUs (AMD EPYC).", "r²SCAN relaxation in a fixed cell, 2 runs (72 atoms, 16 k-points, 4 steps): 28 to 32 s each on 16 vCPUs (AMD EPYC).", "Together these used 58 vCPU-minutes.", "Its runs, timed or not, include those on the perfect crystal, but not any shared ones behind its elements' energies and its competing phases."]}}